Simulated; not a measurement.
{"formula": "RbBe2PH2", "space_group": "Cmcm", "property": "lattice thermal conductivity", "of": {"temperature_K": 600}, "method": {"name": "the phonons' Boltzmann equation with three-phonon, four-phonon and isotope scattering, and wave-like tunnelling between branches, on forces from r²SCAN", "program": "The DFT code, phono3py 4.13 and FourPhonon 1.3, with our own scripts for the force constants", "known_error": "In our test of r²SCAN near 300 K on 7 crystals with such strongly damped phonons, it was typically a factor of 1.4 from the measured value, and mostly too low. None of those was a metal or a magnet, or held hydrogen."}, "notes": ["The crystal is taken as perfectly ordered, and any mixing of its elements on one kind of site, as in a solid solution, would usually lower the conductivity, and greatly if their masses differ widely.", "The conductivity is a mean over directions, for the perfect lattice as it is at 0 K, whether or not that survives to this temperature.", "The force constants were fitted to the forces in 118 randomly displaced supercells, with Born charges found by perturbation theory with r²SCAN.", "The strongest bonds set the cubic forces' share, which says little of a loosely held atom.", "The carriers' medians are weighted by the heat that each mode carries, and that of the free path needn't be the product of the other two. These medians follow whichever modes still carry the heat, so more scattering can raise them.", "The carriers' speed along a direction is only its part that way, and the figures that name no direction are of the mean.", "Branches are counted from the lowest at each wavevector.", "The phonons' mesh has 770 wavevectors, and a listed mode's share of the heat is that of all its equivalent wavevectors together. The modes nearest Γ also stand for the longer waves that the mesh misses, so their shares, and those of the lowest frequencies, depend on the mesh. The four-phonon rates are sampled at random, so the lifetime and share of a mode that is scattered mostly that way can be far off.", "Tunnelling between branches is in the conductivity, and is left out of the shares of the heat and of the medians.", "Hydrogen's zero-point motion is large, and its effect on the force constants is left out. In our test, r²SCAN gave LiH 1.5 times its measured conductivity, and NaH 3 times a pressed pellet's.", "Wavevectors q are in the reciprocal axes of the conventional cell.", "The remaining notes are on the crystal's structure and ground state.", "The gap in r²SCAN is typically 20 to 30% too narrow, by our tests."], "caution": "Some of these results are doubtful; see the notes after them.", "structure": {"cell": {"a": 7.124, "b": 12.525, "c": 4.364}, "sites": [["Rb", "4c", 0, 0.1759, 0.25], ["Be", "8e", 0.3395, 0, 0], ["P", "4c", 0, 0.6181, 0.25], ["H", "8g", 0.214, 0.9551, 0.25]], "relaxed_in": "r²SCAN", "starting_structure": "a calculated one from the Alexandria database"}, "values": {"conductivity_W_per_m_K": 2.6, "conductivity_by_axis_W_per_m_K": {"a": 0.97, "b": 0.93, "c": 5.9}, "isotopically_pure_conductivity_W_per_m_K": 2.6, "conductivity_in_100_nm_grains_W_per_m_K": 2.3, "conductivity_by_axis_within_one_100_nm_grain_W_per_m_K": {"a": 0.77, "b": 0.72, "c": 5.5}, "frequency_below_which_heat_is_carried_in_100_nm_grains_cm-1": {"50%": 167, "90%": 570}, "percent_of_heat_by_the_lowest_three_branches_in_100_nm_grains": 29, "lattice_thermal_diffusivity_mm2_per_s": 1.3, "isochoric_heat_capacity_MJ_per_m3_K": 2.06, "heat_carriers": {"median_free_path_nm": 5.6, "median_speed_km_per_s": 3.6, "median_lifetime_ps": 1.2, "percent_of_heat_capacity_that_carries_half_the_heat": 3.6}, "heat_carriers_along_the_best_direction": {"median_speed_km_per_s": 4.0, "median_lifetime_ps": 0.97, "percent_of_heat_capacity_that_carries_half_the_heat": 3.7}, "heat_carriers_along_the_worst_direction": {"median_speed_km_per_s": 1.9, "median_lifetime_ps": 10, "percent_of_heat_capacity_that_carries_half_the_heat": 0.18}, "frequency_below_which_heat_is_carried_cm-1": {"50%": 156, "90%": 561}, "percent_of_heat_by_frequency_cm-1": {"0 to 100": 39, "100 to 200": 16, "200 to 300": 2, "300 to 400": 15, "400 to 500": 14, "500 to 600": 5, "600 to 700": 6, "over 700": 3}, "percent_of_heat_by_branch": {"1": 12, "2": 11, "3": 12, "4": 1, "5": 1, "6": 1, "7 to 36": 62}, "modes_that_carry_the_most_heat": [{"branch": 3, "at": "q = (1/7, 1/5, 0)", "equivalent_wavevectors": 4, "frequency_cm-1": 35, "speed_km_per_s": 4.0, "lifetime_ps": 14, "percent_of_heat": 1.7}, {"branch": 3, "at": "q = (0, 1/5, 0)", "equivalent_wavevectors": 2, "frequency_cm-1": 23, "speed_km_per_s": 4.2, "lifetime_ps": 26, "percent_of_heat": 1.7}, {"branch": 2, "at": "q = (1/7, 1/5, 1/11)", "equivalent_wavevectors": 8, "frequency_cm-1": 34, "speed_km_per_s": 2.8, "lifetime_ps": 13, "percent_of_heat": 1.4}, {"branch": 3, "at": "q = (1/7, 0, 0)", "equivalent_wavevectors": 2, "frequency_cm-1": 27, "speed_km_per_s": 3.9, "lifetime_ps": 17, "percent_of_heat": 1.3}, {"branch": 3, "at": "q = (1/7, 0, 1/11)", "equivalent_wavevectors": 4, "frequency_cm-1": 43, "speed_km_per_s": 3.9, "lifetime_ps": 9.4, "percent_of_heat": 1.2}, {"branch": 3, "at": "q = (0, 0, 1/11)", "equivalent_wavevectors": 2, "frequency_cm-1": 41, "speed_km_per_s": 4.2, "lifetime_ps": 12, "percent_of_heat": 1.1}, {"branch": 3, "at": "q = (1/7, 1/5, 1/11)", "equivalent_wavevectors": 8, "frequency_cm-1": 46, "speed_km_per_s": 3.5, "lifetime_ps": 6.0, "percent_of_heat": 1.1}, {"branch": 2, "at": "q = (1/7, 0, 1/11)", "equivalent_wavevectors": 4, "frequency_cm-1": 29, "speed_km_per_s": 3.2, "lifetime_ps": 11, "percent_of_heat": 0.9}], "heat_capacity_weighted_anharmonic_linewidth_percent_of_frequency": 6.3, "cubic_forces_at_classical_thermal_displacements_percent_of_harmonic": 28, "four_phonon_percent_of_heat_carrying_phonons_scattering": 19, "tunnelling_percent_of_conductivity": 8}, "ground_state": {"method": "r²SCAN", "program": "dft", "energy_above_hull_meV_per_atom": 0, "magnetic_order": "none"}, "notes_on_the_results": {"notes": ["The conductivity would be 28% higher without four-phonon scattering, and 8% lower in the relaxation-time approximation.", "Our own correction for the longest sound waves, which phono3py's mesh samples poorly, gives 6% of the conductivity.", "The grains' walls are taken to scatter every phonon. The conductivity in grains includes 0.21 W/(m K) of tunnelling, which was calculated again with the walls' scattering added to the modes' widths. The values by axis within one grain include tunnelling.", "Tunnelling isn't calculated again for the mean values without four-phonon scattering and with one isotope of each element, but is held at 0.21 W/(m K).", "By the fitted force constants, the lowest optical mode at Γ is 62 cm⁻¹, moving the atoms mostly along c, with 100% of its kinetic energy on Rb; and the lowest mode of the waves that double the cell, at q = (1/2, 1/2, 0), is 37 cm⁻¹, moving the atoms mostly along c, with 64% of its kinetic energy on Rb, 21% on P and 13% on Be. Under 40 cm⁻¹ the fit can be off by tens of cm⁻¹, and can hide a weak instability. A mode can be low because its atoms are heavy, so these shares needn't show which atom is held most loosely.", "At 600 K its phonons are strongly damped. Heat then also shifts their frequencies, which is left out, and can change the value by a third or more.", "A separate calculation of its harmonic spectrum, by frozen waves, found no imaginary mode at its own wavevectors."]}, "run_times": {"this_property": ["Drawing of randomly displaced supercells: 2 s on 4 vCPUs (AMD EPYC).", "r²SCAN single point, 98 runs: from 4 s (60 atoms, 8 k-points) to 17 s (60 atoms, 2×2×2 k-mesh) on 16 vCPUs, summing to 13 min.", "r²SCAN single point, 24 runs (36 atoms): from 7 s (2×2×2 k-mesh) to 20 s (12 k-points) on 4 vCPUs (Intel Xeon), summing to 5.2 min.", "r²SCAN DFPT permittivity and Born charges with their ground state (12 atoms, 80 k-points, further k-points of its own for the field's response): 8 s on 16 vCPUs (Intel Xeon).", "phono3py and FourPhonon, phonon Boltzmann transport with three-phonon scattering and randomly sampled four-phonon processes, after a fit of force constants to given forces (12 atoms, 770 three-phonon q-points): 3.4 min on 16 vCPUs (AMD EPYC).", "Together these used 4.7 vCPU-hours."]}}